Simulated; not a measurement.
{"formula": "Cs3TlAu6S5", "space_group": "P31m", "property": "Bader charges", "method": {"name": "r²SCAN+rVV10, with Bader's analysis of the density", "program": "our DFT code", "known_error": "In our tests on over 100 crystals, our DFT code's and VASP's mean charges of an element differed by 0.01 e in the median, and by about 0.3 e at most, in perchlorates, where our DFT code's match a calculation with all the electrons."}, "notes": ["Sites are numbered by element in the order of the structure's list, and are given only where an element's atoms differ by 0.05 e or more.", "A Bader charge is not an oxidation state: in a salt it's usually smaller, and in an alloy it also counts how the atoms share the space.", "Our own script averages the atoms' charges, and gives any maximum of the density on a bond between two like atoms of a non-metal or metalloid to those atoms.", "The values leave out spin–orbit coupling.", "The remaining notes are on the crystal's structure and ground state.", "The gap in r²SCAN+rVV10 is typically 20 to 30% too narrow, by our tests."], "structure": {"cell": {"a": 10.064, "c": 5.349}, "sites": [["Cs", "3c", 0.3855, 0, 0], ["Tl", "1a", 0, 0, 0.4148], ["Au", "6d", 0.1702, 0.7191, 0.5159], ["S", "2b", "1/3", "2/3", 0.2861], ["S", "3c", 0.7597, 0, 0.7493]], "relaxed_in": "r²SCAN+rVV10", "starting_structure": "a calculated one, made by putting other elements into a structure from the Materials Project or the Crystallography Open Database and relaxing it with the learned potential PET-OMat"}, "values": {"mean_charges_e": {"Cs": 0.82, "Tl": 0.53, "Au": 0.0, "S": -0.6}, "charges_of_unlike_sites_e": {"S1": -0.52, "S2": -0.65}, "mean_basin_volumes_Å3": {"Cs": 36.4, "Tl": 38.3, "Au": 30.4, "S": 27.8}}, "ground_state": {"method": "r²SCAN+rVV10", "program": "our DFT code", "energy_above_hull_meV_per_atom": 19, "magnetic_order": "none"}, "run_times": {"this_property": ["Our DFT code, r²SCAN+rVV10 single point with Bader charges (15 atoms, 112 k-points): 73 s on 4 vCPUs (Intel Xeon)."]}}